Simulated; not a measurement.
{"title": "AsH₂C(CH₃)₃(g) → AsH₂* + C(CH₃)₃*, at two bonded surface atoms (bare Al and bare As) on AlAs(110)", "sort": "dissociative adsorption", "process": "epitaxy on AlAs from the vapour, or its doping, pretreatment or contamination", "equation": "AsH₂C(CH₃)₃(g) → AsH₂* + C(CH₃)₃*", "surface": "AlAs(110): unreconstructed, and the face of cleavage rather than the usual one of growth. It is clean. The site is two bonded surface atoms (Al and As), which are bare. In the equation, * marks a group on the surface.", "molecules": ["tert-butylarsine"], "series": [{"series": "dissociative adsorption, as the reaction changes (crystal: AlAs; face: (110); cover of the other sites: none; at two bonded surface atoms (bare Al and bare As))", "what_changes": "the reaction", "here": "AsH₂C(CH₃)₃(g) → AsH₂* + C(CH₃)₃*"}, {"series": "dissociative adsorption, as the crystal changes (reaction: AsH₂C(CH₃)₃(g) → AsH₂* + C(CH₃)₃*; face: (110); cover of the other sites: none; site: two bonded surface atoms)", "what_changes": "the crystal", "here": "AlAs, at two bonded surface atoms (bare Al and bare As)"}], "method": {"slab": "The slab has 5 atomic layers, and was built at the bulk's r²SCAN+rVV10 lattice constants. Its lowest layer is held, as is the underside's ending of H. The top's reconstruction and cover were chosen, and weren't tested against others. For this record DFT relaxed all but the 24 held atoms of the slab's 72 (Al₃₀As₃₀H₁₂), in a periodic cell of 12.02 by 11.33 Å at 90° (1.36 nm²) that is 27.5 Å high.", "dft": "Plane-wave PAW DFT in our DFT code, with a cutoff of 510 eV (around which the plane waves fade out), a 2×2 mesh of k-points shifted from Γ by 0.5 and 0.5 of a step, Gaussian smearing of 0.02 eV and a dipole correction. Each gas is one molecule in a box, at the same cutoff. Structures were converged on r²SCAN+rVV10's own forces, to 0.03 eV/Å unless a doubt says otherwise, by our optimiser, in which a learned potential only chooses the next point. Each energy is then a single point with a search for lower electronic states, magnetic ones included. The values in HSE06-D3(BJ), rev-vdW-DF2, RPBE and ωB97M-V are such single points on r²SCAN+rVV10's structures, and not those methods' own minima or saddles. RPBE has no dispersion term, so can put a state that dispersion binds, as it does a large adsorbed molecule, far too high.", "search": "Paths were searched with the potential PET-MAD (PET-MAD-S 1.6, learned from r²SCAN without spin), with D3(BJ) added. From 2 choices of reacting atoms it relaxed 297 poses with the bonds half made, tried to climb from 25 of them to saddles, and drove the bonds from 30 other starts, and found 6 paths, repeats included. The choices were of these sorts: AsH₂ goes to the Al atom and C(CH₃)₃ to the As atom; AsH₂ goes to the As atom and C(CH₃)₃ to the Al atom. 2 of the lowest paths were then tried in DFT. A path, or another reaction altogether, may exist.", "warnings": "The optimiser's points go through the program's interface for dynamics, which can warn of a trajectory's energy whenever the search jumps to an unrelated structure. A real change of electronic state at a given structure shows against its single point, and is then listed as a doubt."}, "known_errors": ["This sort of step missed our check against measurements. Against 3 measured activation energies of hydrides' and HCl's sticking on Si(001) and Ge(001), with zero-point terms added and the lowest of our mechanisms for each, r²SCAN+rVV10 was off by 0.33 eV on average (98% of their mean size), and too low in each. On the same structures the error was 0.26 eV (77%) in HSE06-D3(BJ), 0.21 eV (62%) in rev-vdW-DF2, 0.19 eV (57%) in RPBE. An apparent activation energy of sticking is only a rough measure of the saddle's energy from the gas.", "In 94 random steps of this kind, a second search with two to four times the tries found a path more than 0.1 eV lower, or one with no barrier, in 6, where barriers averaged 1.0 eV. Six slower ones hadn't ended, and neither search can find a mechanism that wasn't among its routes.", "On our structures, mostly of non-metals, VASP's single points repeated 133 of r²SCAN+rVV10's barriers to 0.008 eV on average (1% of their mean size), and 159 reaction energies to 0.012 eV (1%). A finer k-mesh moved such values by under 0.01 eV on average (under 1%), and by 0.17 eV at most.", "Energies are electronic ones, extrapolated to no smearing, with no zero-point, thermal or entropy terms and no spin–orbit coupling. They hold for this slab and coverage, and the slab's size wasn't varied for this case."], "reacting_bonds": {"where_the_product's_search_began": "AsH₂ goes to the As atom and C(CH₃)₃ to the Al atom", "bonds_to_form": ["As73–As4", "C74–Al8"], "bonds_to_break": ["As73–C74"]}, "outcome": "No path for this step was found, so the barrier is unknown. One search ended thus: “It reacted in another way first.” The surface after the step is the product that the potential put first, relaxed by DFT. The lowest product found is another.", "values": [{"quantity": "barrier", "definition": "No path was found.", "eV": null}, {"quantity": "adsorption energy", "definition": "The energy of the adsorbed complex less that of the reactants apart. It's negative where the gas binds, before it reacts. Only places near the reacting sites were searched.", "eV": {"r²SCAN+rVV10": -1.17, "HSE06-D3(BJ)": -1.42, "rev-vdW-DF2": -1.0, "RPBE": -0.31, "ωB97M-V": -1.21}, "agreement": "The slab's 4 methods with dispersion agree on the sign, and span 0.42 eV, or 36% of r²SCAN+rVV10's value. RPBE, without dispersion, has the same sign as r²SCAN+rVV10."}, {"quantity": "reaction energy", "definition": "The energy of the surface after the step less that of the reactants apart. It's negative where the step releases energy.", "eV": {"r²SCAN+rVV10": -0.88, "HSE06-D3(BJ)": -1.22, "rev-vdW-DF2": -0.81, "RPBE": 0.24, "ωB97M-V": -0.99}, "agreement": "The slab's 4 methods with dispersion agree on the sign, and span 0.41 eV, or 47% of r²SCAN+rVV10's value. RPBE, without dispersion, has the opposite sign to r²SCAN+rVV10."}, {"quantity": "reaction energy to the lowest product found", "definition": "The same equation's energy, to the lowest product of this equation alone that DFT met in its search for paths, relaxed again. This case's series take this value. In it As4 is bonded to C74, Al7, Al16 and Al8; Al8 is bonded to As73, As5, As20 and As4; As73 is bonded to H88, H87 and Al8; C74 is bonded to C75, C79, C83 and As4.", "eV": {"r²SCAN+rVV10": -1.04, "HSE06-D3(BJ)": -1.37, "rev-vdW-DF2": -0.91, "RPBE": 0.2, "ωB97M-V": -1.14}, "agreement": "The slab's 4 methods with dispersion agree on the sign, and span 0.46 eV, or 44% of r²SCAN+rVV10's value. RPBE, without dispersion, has the opposite sign to r²SCAN+rVV10."}], "states": {"about": "All of these are r²SCAN+rVV10's, unless a key names another method. An atom's number is its place in the cell, and a bonded neighbour is any atom within about 1.3 times the sum of the covalent radii, which at a saddle can be a mere contact. Energies count from the surface before the step, with any arriving gas far away. Stiff vibrations are the harmonic ones above 1300 cm⁻¹, of the atoms around the reacting bonds alone. A slab's gap and edges are those of the whole thin slab at its k-points, surface states and underside included, so they aren't the material's own. Those points omit Γ, so they can overstate even the slab's gap, and serve only to compare states. Where a molecule has no bound empty level, its LUMO is a state of its box. The dipole is the whole cell's, and is positive where its positive end is on top.", "in_order": [{"state": "the surface before the step", "is": "a minimum", "bonded_neighbours_Å": {"As4": "Al7 2.41, Al8 2.41, Al16 2.46", "Al8": "As5 2.41, As20 2.41, As4 2.41"}, "bader_charges_e": {"As4": -1.93, "Al8": 1.97}, "gap_eV": {"r²SCAN+rVV10": 1.86, "HSE06-D3(BJ)": 2.21}, "band_edges_from_the_vacuum_eV": {"r²SCAN+rVV10": {"highest_filled": -5.81, "lowest_empty": -3.95}, "HSE06-D3(BJ)": {"highest_filled": -6.01, "lowest_empty": -3.8}}, "dipole_e_Å": 0.06}, {"state": "the arriving gas", "is": "a molecule of AsC₄H₁₁", "lengths_Å": {"As73–C74": 2.01}, "stiff_vibrations_per_cm": [2159, 2173], "bonded_neighbours_Å": {"As73": "H88 1.52, H87 1.52, C74 2.01", "C74": "C79 1.52, C83 1.53, C75 1.53, As73 2.01"}, "bader_charges_e": {"As73": 0.73, "C74": -0.19}, "homo_lumo_gap_eV": {"r²SCAN+rVV10": 5.76, "HSE06-D3(BJ)": 5.99}}, {"state": "the adsorbed complex", "is": "a minimum off the path, the lowest that was found with the gas whole, which may lie at another site", "energy_eV": -1.17, "lengths_Å": {"As73–C74": 1.99, "As73–Al8": 2.57, "As73–As5": 3.73}, "stiff_vibrations_per_cm": [2225, 2253], "bonded_neighbours_Å": {"As5": "Al9 2.40, Al17 2.44, Al8 2.45", "Al8": "As20 2.44, As5 2.45, As4 2.45, As73 2.57", "As73": "H88 1.50, H87 1.50, C74 1.99, Al8 2.57", "C74": "C75 1.52, C83 1.53, C79 1.53, As73 1.99"}, "bader_charges_e": {"As5": -1.94, "Al8": 2.06, "As73": 0.51, "C74": -0.19, "sum over the atoms from the gas": -0.01}, "gap_eV": {"r²SCAN+rVV10": 1.89, "HSE06-D3(BJ)": 2.24}, "dipole_e_Å": 0.75, "other_bonds_since_the_reactants": "Al8–As73 formed"}, {"state": "the surface after the step", "is": "a minimum", "energy_eV": -0.88, "lengths_Å": {"As73–As4": 2.45, "C74–Al8": 2.01, "As73–C74": 4.7}, "stiff_vibrations_per_cm": [2164, 2184], "bonded_neighbours_Å": {"As4": "Al7 2.43, Al16 2.45, Al8 2.59, As73 2.45", "Al8": "C74 2.01, As5 2.46, As20 2.54, As4 2.59", "As73": "H88 1.52, H87 1.52, As4 2.45", "C74": "C83 1.53, C75 1.53, C79 1.54, Al8 2.01"}, "bader_charges_e": {"As4": -1.42, "Al8": 2.12, "As73": 0.46, "C74": -0.58, "sum over the atoms from the gas": -0.73}, "gap_eV": {"r²SCAN+rVV10": 1.92, "HSE06-D3(BJ)": 2.29}, "band_edges_from_the_vacuum_eV": {"r²SCAN+rVV10": {"highest_filled": -5.5, "lowest_empty": -3.58}, "HSE06-D3(BJ)": {"highest_filled": -5.73, "lowest_empty": -3.44}}, "dipole_e_Å": 0.24}]}, "structures": {"about": "Positions in Å of the reacting groups and the atoms that hold them, with the vacuum along +z. The slab is periodic in its plane, so two bonded atoms may be printed a cell apart. The minima and saddles are r²SCAN+rVV10's.", "the surface before the step": "As4 2.01 4.01 15.51; As5 6.01 4.01 15.51; Al7 0.01 5.18 14.84; Al8 4.01 5.18 14.85; Al16 2.00 2.78 13.38; As20 4.01 7.03 13.29", "the surface after the step": "As4 1.93 4.06 15.13; As5 6.01 3.93 15.54; Al7 -0.20 5.20 14.80; Al8 4.07 5.45 15.56; Al16 1.99 2.70 13.10; As20 3.99 6.92 13.49; As73 1.26 2.18 16.56; C74 3.70 6.10 17.43; C75 2.23 6.48 17.66; H76 1.57 5.61 17.58; H77 2.11 6.88 18.67; H78 1.88 7.24 16.96; C79 4.05 4.95 18.38; H80 3.81 5.24 19.41; H81 3.49 4.04 18.15; H82 5.12 4.70 18.35; C83 4.57 7.31 17.78; H84 4.48 7.54 18.85; H85 5.64 7.13 17.58; H86 4.28 8.19 17.22; H87 2.67 1.81 16.98; H88 0.97 2.96 17.83"}, "run_times": ["relaxations with the learned potential PET-MAD and D3(BJ) (72 atoms): 16 s on 8 vCPUs (AMD EPYC).", "search for the step's paths with the learned potential PET-MAD and D3(BJ), 2 runs (88 atoms): 3,525 to 3,704 s each on 16 vCPUs (Intel Xeon).", "r²SCAN+rVV10 relaxation in our DFT code, with the learned potential PET-MAD choosing the steps, 12 runs (72 to 88 atoms): 48 to 296 s each on 16 vCPUs (AMD EPYC, Intel Xeon).", "r²SCAN+rVV10 single point in our DFT code, with a search for lower electronic states, 12 runs (72 to 88 atoms): 77 to 209 s each on 16 vCPUs (AMD EPYC, AMD EPYC 9755, Intel Xeon, Intel Xeon 6975P-C).", "r²SCAN+rVV10 relaxation of a molecule in our DFT code, with the learned potential PET-MAD choosing the steps (16 atoms): 36 s on 8 vCPUs (AMD EPYC).", "r²SCAN+rVV10 single point of a molecule in our DFT code, with a search for lower electronic states (16 atoms): 24 s on 8 vCPUs (AMD EPYC).", "r²SCAN+rVV10 search for saddles and their ends in our DFT code, with the learned potential PET-MAD choosing the steps, 2 runs (88 atoms): 2,536 to 9,678 s each on 16 vCPUs (AMD EPYC).", "search for the lowest product with the learned potential PET-MAD and D3(BJ) (88 atoms): 267 s on 16 vCPUs (AMD EPYC).", "rev-vdW-DF2 single point in our DFT code, with a search for lower electronic states, 5 runs (72 to 88 atoms): 54 to 153 s each on 16 vCPUs (AMD EPYC, Intel Xeon, Intel Xeon 6975P-C).", "RPBE single point in our DFT code, with a search for lower electronic states, 5 runs (72 to 88 atoms): 41 to 135 s each on 16 vCPUs (AMD EPYC, Intel Xeon, Intel Xeon 6975P-C).", "HSE06-D3(BJ) single point in our DFT code, with a search for lower electronic states, 4 runs (88 atoms): 20 to 26 s each on one H100.", "ωB97M-V single point in our DFT code, with a search for lower electronic states, 4 runs (88 atoms): 56 to 61 s each on one H100.", "rev-vdW-DF2 single point of a molecule in our DFT code, with a search for lower electronic states (16 atoms): 18 s on 8 vCPUs (AMD EPYC).", "RPBE single point of a molecule in our DFT code, with a search for lower electronic states (16 atoms): 15 s on 8 vCPUs (AMD EPYC).", "HSE06-D3(BJ) single point of a molecule in our DFT code, with a search for lower electronic states (16 atoms): 27 s on 8 vCPUs (AMD EPYC).", "ωB97M-V single point of a molecule in our DFT code, with a search for lower electronic states (16 atoms): 60 s on 8 vCPUs (AMD EPYC).", "HSE06-D3(BJ) single point in our DFT code, with a search for lower electronic states (72 atoms): 22 s on one H200.", "ωB97M-V single point in our DFT code, with a search for lower electronic states (72 atoms): 50 s on one H200.", "r²SCAN+rVV10 force constants by finite differences in our DFT code, 4 runs (72 to 88 atoms): 349 to 2,465 s each on 16 vCPUs (AMD EPYC, Intel Xeon).", "r²SCAN+rVV10 force constants by finite differences in our DFT code (16 atoms): 247 s on 8 vCPUs (Intel Xeon)."]}